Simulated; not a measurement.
{"formula": "Ag3BrCl2", "space_group": "Cc", "property": "electric field gradients and quadrupole couplings", "method": {"name": "r²SCAN+rVV10", "program": "dft", "known_error": "In our tests on 74 crystals, 83 quadrupole couplings of various elements lay typically 10% from the measured ones, and within 25% four times in five, though small ones can be far off."}, "notes": ["The gradients are for atoms at rest. Vzz is the tensor's principal value of largest size. A coupling is the size of eQVzz/h, for the isotope's tabulated quadrupole moment Q (Stone, IAEA, INDC(NDS)-0833, 2021). A site's number counts its element's sites in the structure's order.", "The remaining notes are on the crystal's structure and ground state.", "r²SCAN+rVV10 puts Cu's and Ag's filled d levels too high, so such a compound's gap is typically 1 to 2 eV too narrow, and can close."], "caution": "Some of these results are doubtful; see the notes after them.", "values": {"sites": {"Ag1": {"Vzz_1e21_V_per_m2": 3.23, "asymmetry": 0.56}, "Ag2": {"Vzz_1e21_V_per_m2": 3.52, "asymmetry": 0.46}, "Ag3": {"Vzz_1e21_V_per_m2": 4.85, "asymmetry": 0.23}, "Br": {"Vzz_1e21_V_per_m2": 11.7, "asymmetry": 1.0, "isotope": "79Br", "quadrupole_coupling_size_MHz": 87.5, "highest_NQR_line_MHz": 50.5}, "Cl1": {"Vzz_1e21_V_per_m2": -5.07, "asymmetry": 0.92, "Vzz_axis": "at 81° to its shortest bond (to Ag)", "isotope": "35Cl", "quadrupole_coupling_size_MHz": 10.0, "highest_NQR_line_MHz": 5.67}, "Cl2": {"Vzz_1e21_V_per_m2": 5.37, "asymmetry": 0.71, "Vzz_axis": "at 21° to its shortest bond (to Ag)", "isotope": "35Cl", "quadrupole_coupling_size_MHz": 10.6, "highest_NQR_line_MHz": 5.73}}}, "structure": {"cell": {"a": 8.186, "b": 11.283, "c": 6.879, "beta": 120.07}, "sites": [["Ag", "4a", 0, 0.1162, 0], ["Ag", "4a", 0.1355, 0.249, 0.7309], ["Ag", "4a", 0.0187, 0.3769, 0.0118], ["Br", "4a", 0.3513, 0.0787, 0.0404], ["Cl", "4a", 0.1882, 0.2499, 0.3873], ["Cl", "4a", 0.3525, 0.4207, 0.0384]], "relaxed_in": "r²SCAN+rVV10", "starting_structure": "a calculated one from the Alexandria database"}, "ground_state": {"method": "r²SCAN+rVV10", "program": "dft", "energy_above_hull_meV_per_atom": 29, "magnetic_order": "none"}, "notes_on_the_results": {"notes": ["By Löwdin's projections, Cl1's p orbital along the axis of Vzz holds 1.91 electrons, and the two across it 1.84 each on average; Cl2's p orbital along the axis of Vzz holds 1.82 electrons, and the two across it 1.89 each on average. These counts move charge from anions to cations, so they compare only between sites with like neighbours, and to about 0.03 electron. In our tests an imbalance of under 0.2 electron followed the gradient poorly.", "Where the asymmetry is near 1, Vzz's sign and axis say little.", "The remaining notes are on the crystal's structure and ground state.", "The crystal's relaxation moved far from the starting structure.", "Another structure of this formula, one from Alexandria in space group C2/c, lies 27 meV per atom below the crystal."]}, "run_times": {"this_property": ["r²SCAN+rVV10 single point with electric field gradients (12 atoms, 150 k-points): 16 s on 16 vCPUs (Intel Xeon).", "r²SCAN+rVV10 single point (12 atoms, 150 k-points): 44 s on 16 vCPUs (Intel Xeon).", "Together these used 16 vCPU-minutes."]}}